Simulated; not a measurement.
{"formula": "Ti3Pt4Bi2Sb2", "space_group": "I-42m", "property": "piezoelectric response", "method": {"name": "r²SCAN, from the Berry phases and stresses of strained cells, the Born charges and the vibrations at Γ, at 0 K", "program": "dft", "known_error": "In our tests of r²SCAN on three crystals like wurtzite, d₃₃ was 2 to 20% from the measured one, and a soft crystal's coefficients, or those whose electrons' and atoms' parts largely cancel, can be much further off."}, "notes": ["The coefficients are the independent ones of one domain, in Voigt's notation, with x along a and y in the plane of a and b. e is for a held strain, and d for a free crystal. Both change sign in the inverted crystal.", "The values leave out spin–orbit coupling."], "caution": "The crystal's structure or ground state is in some doubt; see the notes after the results.", "structure": {"cell": {"a": 6.258, "c": 12.417}, "sites": [["Ti", "2a", 0, 0, 0], ["Ti", "4d", 0, 0.5, 0.25], ["Pt", "8i", 0.2304, 0.2304, 0.1356], ["Bi", "4c", 0, 0.5, 0], ["Sb", "4e", 0, 0, 0.2688]], "relaxed_in": "r²SCAN", "starting_structure": "a calculated one from the Open Quantum Materials Database"}, "values": {"largest_longitudinal_e_C_per_m2": 0.42, "largest_longitudinal_d_pC_per_N": 3.9, "largest_shear_d_pC_per_N": 7.2, "size_of_hydrostatic_d_pC_per_N": 0.0, "largest_longitudinal_g_mV_m_per_N": 18.3, "largest_thickness_coupling_k2_percent": 0.4, "largest_shear_thickness_coupling_k2_percent": 1.2, "largest_clamped_film_e31f_C_per_m2": 0.42, "largest_harvesting_figure_GPa": 0.8, "e_C_per_m2": {"e14": -0.37, "e36": -0.36}, "d_pC_per_N": {"d14": -7.2, "d36": -6.1}, "elastic_constants_GPa": {"C11": 172, "C12": 105, "C13": 101, "C33": 166, "C44": 51.6, "C66": 58.9}}, "ground_state": {"method": "r²SCAN", "program": "dft", "energy_above_hull_meV_per_atom": 16, "magnetic_order": "none"}, "notes_on_the_results": {"notes": ["The longitudinal e is largest in size along (x, y, z) = (0.58, 0.58, 0.58), at −0.42 C/m². Of that, −0.05 comes from the electrons with the atoms held, and −0.37 from the atoms' shifts, to which the vibration at 186 cm⁻¹ (55% Sb and 37% Pt, by kinetic energy) gives −0.32.", "A plate's most nearly longitudinal thickness vibration has a coupling k² of up to 0.4%, with the plate's normal along (x, y, z) = (0.57, 0.57, 0.59). Along it, the static permittivity with the cell held is 24.1, and the stiffness against stretching is 196 GPa. A shear thickness vibration's k² is up to 1.2%, with the normal along the lattice's [110]. Its motion is along (x, y, z) = (0.00, 0.00, 1.00), with an e of 0.37 C/m² in size and a stiffness at zero field of 51.6 GPa. The static permittivity along that normal is 24.2.", "In a film that its substrate holds in the plane, the transverse coefficient e₃₁,f, which is the charge on its faces for a stretch in the plane, is up to 0.42 C/m² in size, with the film's normal along (x, y, z) = (0.54, 0.65, 0.54). With that normal, e₃₁,f is +0.42 C/m² for a stretch along (x, y, z) = (−0.66, −0.07, 0.75), against +0.37 for one across that. Of the +0.42, +0.04 comes from the electrons with the atoms held, and +0.38 from the atoms' shifts, to which the vibration at 186 cm⁻¹ (55% Sb and 37% Pt, by kinetic energy) gives +0.41. The harvesting figure e₃₁,f²/ε is up to 0.80 GPa, with the normal along (x, y, z) = (0.54, 0.65, 0.54), where the film's relative permittivity is 24.3.", "In size, the largest longitudinal d is 3.9 pC/N, along (x, y, z) = (0.58, 0.58, 0.58). The largest voltage coefficient g of a plate with electrodes on its faces, which is d over the free crystal's permittivity, both along its normal, is 18.3 mV m/N, along (x, y, z) = (0.58, 0.58, 0.58). The largest shear coefficient of any cut is 7.2 pC/N in size, with the field along a, and the shear in the plane normal to the field. The crystal isn't polar, so an equal pressure on all sides gives no polarisation.", "The remaining notes are on the crystal's structure and ground state.", "Without spin–orbit coupling, a narrow gap in r²SCAN of a compound of Sb, Te, Hg or Tl can be too wide as well as too narrow."]}, "run_times": {"this_property": ["r²SCAN DFPT Γ-point phonons, permittivity and Born charges with their ground state (11 atoms, 5×5×5 k-mesh, further k-points of its own for the field's response): 1.7 min on 16 vCPUs (Intel Xeon).", "r²SCAN single point with Berry-phase polarisation, 5 runs (11 atoms, 6×6×6 k-mesh): 48 s to 1.7 min each on 4 vCPUs (Intel Xeon), summing to 6.5 min.", "Together these used 53 vCPU-minutes."]}}